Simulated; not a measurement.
{"subject": "A step of wet etching: the Si–O bond of Si(OH)₃–OCH₃, attacked in water by water, helped by H₃PO₄, with 3 further water molecules", "context": "The cluster is a free molecule that stands for one site of deposited SiO₂, with no lattice to hold it. The etchant is met in hot phosphoric acid. Clusters and etchants are crossed systematically, so this needn't be a workable etch, and one step's rate isn't a film's etch rate.", "cluster_smiles": "C[O:2][Si:1](O)(O)O", "etchant_smiles": "[OH2:3].OP(O)(O)=O", "numbered_atoms": "1 is the centre, 2 leaves it, and 3 or an atom like it attacks. Protons on N, O, S and halogens are free to move, so the names are of the starting forms.", "total_charge": 0, "method": {"search": "A learned potential (OrbMol-v2), with a correction for the solvent that we fitted to DFT, searched at random for the complexes, intermediates and saddles, with protons passing directly or by way of the other molecules. It kept only paths on which the named etchant breaks the named bond, though a water may bind the centre too, and which leave the cluster's other bonds whole. So an attack by another of the molecules, on another bond or on a capping group may be faster. Most of that search ran on a quicker network that we taught to copy the potential, which then refined the lowest. All structures are closed shells, so no path by way of radicals, or of the solid's own electrons and holes, was searched.", "structures_and_vibrations": "B3LYP-D4 in PySCF, in a C-PCM continuum of water with SMD's radii (but at least 2 Å for metals), then converged the lowest candidates, followed each saddle downhill to both its ends by relaxations in short steps, and gave the vibrations, by differences of its forces. Its basis is def2-SVP on H to F, and def2-TZVP on heavier atoms without the main groups' f functions, with diffuse functions on N, chalcogens and halogens. Every structure, vibration and energy here is from DFT or beyond. ", "energies": "Final energies are single points by PySCF, in the def2-TZVPD basis with density fitting, in SMD's continuum of water at 25 °C, with SMD18's radii for Br and I and at least 2 Å for each metal. Elements past Kr have def2's scalar-relativistic core potentials, and there is no other relativity, no spin–orbit coupling and no counterpoise correction. The second continuum is C-PCM, with 1.2 times the van der Waals radii (1.32 Å for H, and at least 2.4 Å for metals) and no surface tensions. The values in a vacuum are on the same structures. There most ions with two or more negative charges don't bind their last electrons, which only the basis holds in. CCSD(T) is a composite estimate of its basis limit in a vacuum, with ωB97M-V's solvation energy added: Hartree–Fock in quadruple zeta, MP2's correlation extrapolated from triple and quadruple zeta (both by PySCF), and Psi4's DLPNO-CCSD(T) less its local MP2 in triple zeta, with its normal cut-offs, but for a tight one on pairs and looser ones on triples. The bases are jun-cc-pV(n+d)Z for H, B to F and Al to Cl, cc-pwCVnZ for the d block, and aug-cc-pwCVnZ less its highest diffuse shell for the heavier p block, with core potentials from Cu on. The d block's outer cores and the heavier p block's d shells are correlated, and other cores are frozen. On 14 small reactions of ours, the local approximation was 0.014 eV (0.6% of their mean size) from canonical CCSD(T) on average, and at most 0.04 eV (3%), and bound every complex a little too weakly.", "charges_and_bond_orders": "Charges, Wiberg's bond orders (both in intrinsic atomic orbitals) and frontier levels are ωB97M-V's in SMD. Atoms are numbered by their lines in that point's own structure, and angles are in degrees.", "free_energies": "A free energy adds to each method's energy the zero-point and thermal terms of a rigid rotor and harmonic oscillator, with Grimme's free-rotor entropy for soft modes, at 1 mol/L. Each state is the lowest arrangement that was found for it, with no symmetry number or entropy of conformers, so values are for one bond. Changes of conformer and of hydrogen bonds, the moves of protons away from an intermediate's centre or within the reactants' and products' complexes, and a metal's uptake of water are all taken to be fast.", "barriers_and_rates": "The barrier is the largest rise in free energy along the path, from the separate reactants, their complex, or any intermediate that is reached before that rise's top. B3LYP-D4, with estimated thermal terms, judges which minima off the path are so reached. But where such a minimum seemed deep enough to raise the barrier, and its way in lay within about 30 kJ/mol of that top, ωB97M-V at 25 °C settles it for all methods. Every method's barrier is along the path that is lowest by ωB97M-V, which needn't be its own lowest. Rates are Eyring's, with no tunnelling or recrossing. The continuum is that of pure water at 25 °C at every temperature, which is a rough stand-in for a hot or concentrated bath, and its own entropy is counted in the energy. Bringing molecules together costs a gas's entropy here, so a barrier from the separate reactants probably grows too fast with temperature, by roughly 15 kJ/mol in 100 K, and these rates give no reliable activation energy."}, "known_errors": "These calculations missed their check against measurements, in every method. On 31 measured rates of molecules in water, ωB97M-V's barriers are 13 kJ/mol (17%) off on average, which is over a hundredfold in rate. It orders 49 of 53 clearly different pairs of molecules' rates rightly, but its differences are about as far off as the measured ones are large. Against 19 etch rates of Si, Ge and their compounds, each taken as one site's barrier, it's 27 kJ/mol (30%) off, and orders only 16 of 21 clear pairs rightly, so it doesn't predict selectivities. Its 22 activation energies are 30 kJ/mol (51%) too low on average. No molecule tested an oxidation, fluoride's attack on Si, or any bond of Si or Ge but Si–O, and nothing tested HfO₂, ZrO₂, a low-k film or any III–V compound but AlN. For Si–O bonds, ωB97M-V's barriers are 13 kJ/mol (19%) too high on average for four methylsiloxanes with H₃O⁺ and OH⁻, but 30 (30%) too low against six etch rates of silica. Water's own path also runs in such a bath, so a barrier above water's doesn't mean that this etchant slows the step. In our own tests, three new searches in place of the one, with an earlier and less thorough way of following them up, moved 102 barriers by 4 kJ/mol (6%) on average, 13 of them by over 10, and by at most 26. Converging and vibrating the structures again in a triple-zeta basis on every atom moved 21 smaller cases' barriers by 1.2 kJ/mol (1.4%) on average, and by at most 4. The forces leave out the grid's response. Adding it, on a finer grid, moved 34 structures' free energies by 0.3 kJ/mol on average (0.4% of a typical barrier), and by at most 3.", "separate_reactants": {"about": "The zero of every level is the cluster alone at 1 mol/L, and the etchant together with its waters at 1 mol/L, each in the continuum.", "cluster": {"centre": "Si3", "centre's_charge": 1.97, "centre's_neighbours": [{"atoms": "Si3–O2", "group": "O(C), which leaves", "length_ang": 1.628, "bond_order": 0.73, "charge": -0.78, "hydrogen_bonds_accepted": 0}, {"atoms": "Si3–O4", "group": "OH", "length_ang": 1.635, "bond_order": 0.75, "charge": -0.92, "hydrogen_bonds_accepted": 0, "angle_from_the_leaving_atom": 114}, {"atoms": "Si3–O5", "group": "OH", "length_ang": 1.634, "bond_order": 0.75, "charge": -0.92, "hydrogen_bonds_accepted": 0, "angle_from_the_leaving_atom": 108}, {"atoms": "Si3–O6", "group": "OH", "length_ang": 1.634, "bond_order": 0.75, "charge": -0.92, "hydrogen_bonds_accepted": 0, "angle_from_the_leaving_atom": 107}], "highest_filled_eV": -10.908, "lowest_empty_eV": 0.678}, "etchant_with_its_waters": {"molecules": "H₃PO₄ + 4 H₂O", "highest_filled_eV": -11.133}}, "mechanism": "associative: the centre takes a new group, and the bond breaks afterwards", "lowest_path_found": [{"point": "the reactants' complex", "molecules": "SiCH₆O₄ + H₂PO₄⁻ + H₃O⁺ + 3 H₂O", "free_energy_at_25_C_kJ_per_mol": {"PBE0-D3(BJ)": 12.2, "r²SCAN-D4": 9.9, "LC-ωPBE-D3(BJ)": 21.2, "ωB97M-V in C-PCM": 32.3}, "energy_without_thermal_terms_by_ωB97M-V_kJ_per_mol": -48.1, "centre": "Si3", "centre's_charge": 1.94, "centre's_neighbours": [{"atoms": "Si3–O2", "group": "O(C), which leaves", "length_ang": 1.662, "bond_order": 0.65, "charge": -0.73, "hydrogen_bonds_accepted": 1}, {"atoms": "Si3–O4", "group": "OH", "length_ang": 1.633, "bond_order": 0.76, "charge": -0.91, "hydrogen_bonds_accepted": 0, "angle_from_the_leaving_atom": 110}, {"atoms": "Si3–O5", "group": "OH", "length_ang": 1.622, "bond_order": 0.78, "charge": -0.94, "hydrogen_bonds_accepted": 0, "angle_from_the_leaving_atom": 106}, {"atoms": "Si3–O6", "group": "OH", "length_ang": 1.625, "bond_order": 0.78, "charge": -0.94, "hydrogen_bonds_accepted": 0, "angle_from_the_leaving_atom": 111}]}, {"point": "saddle 1", "what": "Between the two ends of its descents, Si3–O15 forms and H23 moves from O7 to O2.", "unstable_mode_per_cm": "412i", "that_mode_mostly_changes": ["O7–H23", "O2–H23"], "free_energy_at_25_C_kJ_per_mol": {"ωB97M-V": 69.4, "PBE0-D3(BJ)": 65.2, "r²SCAN-D4": 57.1, "LC-ωPBE-D3(BJ)": 69.5, "ωB97M-V in C-PCM": 73.9}, "energy_without_thermal_terms_by_ωB97M-V_kJ_per_mol": 0.6, "centre": "Si3", "centre's_charge": 1.89, "centre's_neighbours": [{"atoms": "Si3–O2", "group": "OH(C), which leaves", "length_ang": 1.773, "bond_order": 0.49, "charge": -0.62, "hydrogen_bonds_accepted": 0}, {"atoms": "Si3–O4", "group": "OH", "length_ang": 1.64, "bond_order": 0.76, "charge": -0.9, "hydrogen_bonds_accepted": 0, "angle_from_the_leaving_atom": 93}, {"atoms": "Si3–O5", "group": "OH", "length_ang": 1.623, "bond_order": 0.77, "charge": -0.94, "hydrogen_bonds_accepted": 0, "angle_from_the_leaving_atom": 94}, {"atoms": "Si3–O6", "group": "OH", "length_ang": 1.662, "bond_order": 0.71, "charge": -0.87, "hydrogen_bonds_accepted": 1, "angle_from_the_leaving_atom": 93}, {"atoms": "Si3–O15", "group": "OH₂", "length_ang": 2.109, "bond_order": 0.3, "charge": -0.72, "hydrogen_bonds_accepted": 0, "angle_from_the_leaving_atom": 179}], "other_changing_bonds": [{"atoms": "O2–H23", "length_ang": 1.16, "bond_order": 0.46}, {"atoms": "O7–H23", "length_ang": 1.265, "bond_order": 0.37}]}, {"point": "intermediate 1", "what": "an adduct", "molecules": "SiCH₉O₅⁺ + H₂PO₄⁻ + 3 H₂O", "free_energy_at_25_C_kJ_per_mol": {"ωB97M-V": 64.7, "PBE0-D3(BJ)": 65.8, "r²SCAN-D4": 56.2, "LC-ωPBE-D3(BJ)": 65.6, "ωB97M-V in C-PCM": 71.4}, "energy_without_thermal_terms_by_ωB97M-V_kJ_per_mol": -16.7, "centre": "Si3", "centre's_charge": 1.89, "centre's_neighbours": [{"atoms": "Si3–O2", "group": "OH(C), which leaves", "length_ang": 1.903, "bond_order": 0.4, "charge": -0.57, "hydrogen_bonds_accepted": 0}, {"atoms": "Si3–O4", "group": "OH", "length_ang": 1.651, "bond_order": 0.73, "charge": -0.89, "hydrogen_bonds_accepted": 1, "angle_from_the_leaving_atom": 88}, {"atoms": "Si3–O5", "group": "OH", "length_ang": 1.636, "bond_order": 0.74, "charge": -0.94, "hydrogen_bonds_accepted": 0, "angle_from_the_leaving_atom": 90}, {"atoms": "Si3–O6", "group": "OH", "length_ang": 1.643, "bond_order": 0.76, "charge": -0.9, "hydrogen_bonds_accepted": 0, "angle_from_the_leaving_atom": 91}, {"atoms": "Si3–O15", "group": "OH₂", "length_ang": 1.884, "bond_order": 0.41, "charge": -0.7, "hydrogen_bonds_accepted": 0, "angle_from_the_leaving_atom": 178}]}, {"point": "saddle 2", "what": "Between the two ends of its descents, Si3–O2 breaks and H30 moves from O14 to O12.", "unstable_mode_per_cm": "540i", "that_mode_mostly_changes": ["O12–H30", "O14–H30"], "free_energy_at_25_C_kJ_per_mol": {"ωB97M-V": 61.2, "PBE0-D3(BJ)": 61.0, "r²SCAN-D4": 54.6, "LC-ωPBE-D3(BJ)": 60.7, "ωB97M-V in C-PCM": 66.4}, "energy_without_thermal_terms_by_ωB97M-V_kJ_per_mol": -2.9, "note": "By ωB97M-V, with the thermal terms, it lies under a neighbouring minimum, and so is no barrier from that side.", "centre": "Si3", "centre's_charge": 1.88, "centre's_neighbours": [{"atoms": "Si3–O2", "group": "OH(C), which leaves", "length_ang": 1.937, "bond_order": 0.37, "charge": -0.56, "hydrogen_bonds_accepted": 0}, {"atoms": "Si3–O4", "group": "OH", "length_ang": 1.661, "bond_order": 0.72, "charge": -0.9, "hydrogen_bonds_accepted": 0, "angle_from_the_leaving_atom": 83}, {"atoms": "Si3–O5", "group": "OH", "length_ang": 1.644, "bond_order": 0.76, "charge": -0.93, "hydrogen_bonds_accepted": 0, "angle_from_the_leaving_atom": 88}, {"atoms": "Si3–O6", "group": "OH", "length_ang": 1.672, "bond_order": 0.68, "charge": -0.87, "hydrogen_bonds_accepted": 1, "angle_from_the_leaving_atom": 88}, {"atoms": "Si3–O14", "group": "OH₂", "length_ang": 1.78, "bond_order": 0.52, "charge": -0.78, "hydrogen_bonds_accepted": 0, "angle_from_the_leaving_atom": 175}], "other_changing_bonds": [{"atoms": "O12–H30", "length_ang": 1.232, "bond_order": 0.4}, {"atoms": "O14–H30", "length_ang": 1.177, "bond_order": 0.44}]}, {"point": "the products' complex", "molecules": "SiH₄O₄ + H₃PO₄ + CH₄O + 3 H₂O", "free_energy_at_25_C_kJ_per_mol": {"ωB97M-V": 16.7, "PBE0-D3(BJ)": 9.8, "r²SCAN-D4": 8.6, "LC-ωPBE-D3(BJ)": 18.0, "ωB97M-V in C-PCM": 20.5}, "energy_without_thermal_terms_by_ωB97M-V_kJ_per_mol": -54.5, "centre": "Si3", "centre's_charge": 1.95, "centre's_neighbours": [{"atoms": "Si3–O2", "group": "OH(C), which leaves", "length_ang": 3.695, "bond_order": 0, "charge": -0.57, "hydrogen_bonds_accepted": 2}, {"atoms": "Si3–O4", "group": "OH", "length_ang": 1.648, "bond_order": 0.7, "charge": -0.89, "hydrogen_bonds_accepted": 1}, {"atoms": "Si3–O5", "group": "OH", "length_ang": 1.627, "bond_order": 0.78, "charge": -0.94, "hydrogen_bonds_accepted": 0}, {"atoms": "Si3–O6", "group": "OH", "length_ang": 1.637, "bond_order": 0.74, "charge": -0.92, "hydrogen_bonds_accepted": 0}, {"atoms": "Si3–O7", "group": "OH", "length_ang": 1.629, "bond_order": 0.77, "charge": -0.94, "hydrogen_bonds_accepted": 0}]}], "barrier": {"at_25_C_kJ_per_mol": {"ωB97M-V": 69.4, "PBE0-D3(BJ)": 65.8, "r²SCAN-D4": 57.1, "LC-ωPBE-D3(BJ)": 69.5, "ωB97M-V in C-PCM": 73.9}, "range_over_the_methods_kJ_per_mol": 16.8, "that_range_as_percent_of_ωB97M-V's_barrier": 24, "by_ωB97M-V_it_runs": "from the separate reactants to saddle 1", "its_parts_by_ωB97M-V_kJ_per_mol": {"energy_in_a_vacuum": -2.7, "the_continuum": 3.3, "zero_point_energy": 8.6, "thermal_enthalpy": -5.4, "minus_T_times_entropy": 65.6}, "the_same_rise_by_the_structures'_B3LYP-D4_kJ_per_mol": 64.6}, "rates": [{"celsius": 25, "barrier_by_ωB97M-V_kJ_per_mol": 69.4, "log10_of_the_rate_per_second_with_1_mol_per_L_of_etchant": {"ωB97M-V": 0.6, "PBE0-D3(BJ)": 1.3, "r²SCAN-D4": 2.8, "LC-ωPBE-D3(BJ)": 0.6, "ωB97M-V in C-PCM": -0.1}, "log10_of_the_dilute_rate_constant_from_the_separate_reactants_by_ωB97M-V_L_per_mol_s": 0.6}, {"celsius": 80, "barrier_by_ωB97M-V_kJ_per_mol": 81.8, "log10_of_the_rate_per_second_with_1_mol_per_L_of_etchant": {"ωB97M-V": 0.8, "PBE0-D3(BJ)": 1.4, "r²SCAN-D4": 2.6, "LC-ωPBE-D3(BJ)": 0.8, "ωB97M-V in C-PCM": 0.1}}, {"celsius": 160, "barrier_by_ωB97M-V_kJ_per_mol": 99.8, "log10_of_the_rate_per_second_with_1_mol_per_L_of_etchant": {"ωB97M-V": 0.9, "PBE0-D3(BJ)": 1.4, "r²SCAN-D4": 2.4, "LC-ωPBE-D3(BJ)": 0.9, "ωB97M-V in C-PCM": 0.4}}], "net_reaction": {"about": "That bond's reaction with the neutral reagent, between separate molecules in the continuum with no explicit water, each at 1 mol/L but for water, which is pure. Against eight measured equilibria, ωB97M-V's net reactions are 28 kJ/mol (109%) too favourable for the four in which HF replaces a borate's OH, and 6 (47%) off on average for the rest.", "smiles": "CO[Si](O)(O)O + O >> CO + O[Si](O)(O)O", "free_energy_at_25_C_kJ_per_mol": {"ωB97M-V": -9.3, "PBE0-D3(BJ)": -10.3, "r²SCAN-D4": -10.4, "LC-ωPBE-D3(BJ)": -9.3, "CCSD(T)": -8.4, "ωB97M-V in C-PCM": -9.3}, "energy_without_thermal_terms_by_ωB97M-V_kJ_per_mol": 1.3}, "other_saddles_or_held_points": {"about": "These are the structures' own B3LYP-D4 energies, with no thermal terms, above the reactants' complex. None is on the paths above.", "list": [{"between": ["the products' complex", "an adduct"], "is_a_saddle": true, "energy_kJ_per_mol": 57.0, "changing_bonds_ang": ["O–Si 2.20"]}, {"between": ["intermediate 1", "an adduct"], "is_a_saddle": true, "energy_kJ_per_mol": 62.6, "changing_bonds_ang": ["O–H 1.23", "O–H 1.18"]}, {"between": ["an adduct", "an adduct"], "is_a_saddle": true, "energy_kJ_per_mol": 70.5, "changing_bonds_ang": ["O–H 1.29", "O–H 1.14"]}, {"between": ["the products' complex", "an adduct"], "is_a_saddle": true, "energy_kJ_per_mol": 72.8, "changing_bonds_ang": ["O–Si 1.88", "O–H 1.28", "O–H 1.15"]}, {"between": ["the reactants' complex", "an adduct"], "is_a_saddle": true, "energy_kJ_per_mol": 73.5, "changing_bonds_ang": ["Si–O 1.91", "O–H 1.21", "O–H 1.21"]}]}, "starts_in_the_search": 9499, "series": ["Si(OH)₃ bound to a precursor's leftover group, in which what changes is the group that leaves", "Si(OH)₃–OCH₃ with each etchant"], "structures_ang": {"the separate cluster": ["C 0.261 1.029 1.605", "O 0.494 -0.170 0.859", "Si -0.060 -0.488 -0.638", "O -1.689 -0.574 -0.744", "O 0.528 -1.945 -1.089", "O 0.415 0.753 -1.590", "H 0.673 1.904 1.078", "H -0.818 1.183 1.771", "H 0.762 0.927 2.577", "H -2.152 -1.304 -0.304", "H 1.480 -2.113 -1.018", "H 0.107 0.798 -2.508"], "the reactants' complex": ["C 0.104 -3.009 0.343", "O 0.396 -1.740 0.951", "Si 1.907 -1.047 0.978", "O 2.984 -2.079 1.641", "O 1.754 0.302 1.865", "O 2.456 -0.786 -0.529", "O -2.406 0.181 -1.142", "O 0.693 2.347 0.563", "P 0.468 2.326 -0.928", "O -1.075 2.507 -1.272", "O 1.089 3.700 -1.466", "O 1.037 1.148 -1.677", "O -1.803 -0.409 1.292", "O -1.352 1.897 2.225", "O -0.526 -0.825 -2.703", "H 0.559 -3.823 0.926", "H 0.483 -3.043 -0.690", "H -0.987 -3.133 0.332", "H 2.803 -2.453 2.516", "H 1.378 1.104 1.404", "H 1.991 -0.054 -1.020", "H -1.812 -0.326 -1.770", "H -3.316 0.092 -1.464", "H -1.617 0.517 1.734", "H -1.624 1.674 -1.218", "H 1.082 3.793 -2.434", "H -2.103 -0.215 0.335", "H -0.922 -0.907 1.215", "H -1.000 1.891 3.129", "H -0.592 2.171 1.643", "H 0.100 -0.132 -2.374", "H -0.151 -1.668 -2.405"], "saddle 1": ["C -3.366 -0.649 0.438", "O -2.012 -1.042 0.140", "Si -0.684 -0.943 1.310", "O -1.517 -1.767 2.458", "O 0.366 -1.751 0.374", "O -0.695 0.719 1.299", "O -1.494 -0.278 -2.099", "O 2.438 -0.575 -0.761", "P 2.077 0.058 -2.083", "O 3.449 0.106 -2.912", "O 1.756 1.609 -1.901", "O 0.991 -0.623 -2.868", "O -0.723 2.111 -1.061", "O 2.955 0.379 1.674", "O 0.864 -0.799 2.737", "H -3.766 -1.306 1.220", "H -3.397 0.398 0.773", "H -3.956 -0.763 -0.480", "H -1.068 -1.971 3.290", "H 1.177 -1.313 -0.007", "H -0.088 1.177 1.897", "H -1.433 0.692 -1.931", "H -1.732 -0.731 -0.942", "H -0.557 -0.511 -2.391", "H 3.355 0.438 -3.821", "H 0.826 1.821 -1.592", "H -0.777 1.722 -0.154", "H -1.036 3.026 -0.994", "H 2.827 0.131 0.719", "H 2.863 1.343 1.704", "H 0.661 -0.363 3.582", "H 1.694 -0.343 2.381"], "intermediate 1": ["C -3.048 1.151 -0.169", "O -2.309 -0.043 0.165", "Si -0.826 -0.084 1.357", "O -0.215 1.232 0.568", "O -0.444 -1.590 0.845", "O -1.812 0.101 2.658", "O -1.981 -1.367 -2.010", "O 2.671 -0.054 -0.983", "P 1.515 -0.331 -1.905", "O 2.115 -0.401 -3.385", "O 0.551 0.941 -2.002", "O 0.692 -1.562 -1.603", "O 2.300 2.107 0.709", "O 2.765 -1.042 1.527", "O 0.614 -0.154 2.569", "H -3.230 1.712 0.755", "H -2.474 1.767 -0.874", "H -4.005 0.850 -0.613", "H 0.684 1.581 0.812", "H -0.015 -1.668 -0.046", "H -2.766 0.133 2.494", "H -2.374 -2.253 -1.990", "H -2.198 -0.622 -0.675", "H -0.999 -1.511 -2.003", "H 1.481 -0.691 -4.062", "H 0.127 1.139 -1.124", "H 2.558 1.395 0.077", "H 2.815 1.929 1.511", "H 2.748 -0.766 0.572", "H 2.753 -2.011 1.519", "H 0.804 0.618 3.128", "H 1.503 -0.506 2.176"], "saddle 2": ["C 1.298 -2.020 2.365", "O -0.024 -1.925 1.803", "Si -0.520 -0.722 0.367", "O -2.063 -1.022 0.903", "O 0.385 0.435 1.104", "O 0.245 -1.761 -0.697", "O -1.713 2.878 -0.756", "O 2.098 1.739 -2.711", "P 1.554 0.366 -3.303", "O 2.126 -0.771 -2.337", "O 2.103 0.204 -4.674", "O 0.024 0.337 -3.177", "O -1.985 -2.174 3.507", "O -1.050 0.256 -1.022", "O 1.001 2.621 -0.453", "H 1.485 -1.179 3.047", "H 1.378 -2.975 2.901", "H 2.021 -1.998 1.541", "H -2.764 -0.669 0.336", "H 0.622 1.230 0.572", "H 0.552 -2.606 -0.337", "H -2.122 3.269 -1.545", "H -2.236 3.202 -0.006", "H 1.680 2.048 -1.855", "H 1.450 -1.168 -1.720", "H -0.727 -2.040 2.518", "H -1.912 -1.611 4.294", "H -2.564 -1.684 2.895", "H -1.384 1.172 -0.852", "H -0.509 0.279 -2.067", "H 0.074 2.925 -0.592", "H 1.475 3.364 -0.049"], "the products' complex": ["C 1.717 2.158 -2.321", "O 0.960 1.056 -1.818", "Si 1.042 -2.314 -0.303", "O -0.535 -2.063 -0.711", "O 2.017 -1.304 -1.127", "O 1.386 -3.863 -0.701", "O 1.192 -2.193 1.315", "O -2.688 1.516 1.783", "P -1.988 0.780 0.705", "O -2.601 1.079 -0.706", "O -0.460 1.152 0.537", "O -2.055 -0.768 0.982", "O -1.170 0.963 4.115", "O 0.905 0.253 2.541", "O -1.261 -0.229 -2.559", "H 2.475 2.479 -1.589", "H 2.221 1.824 -3.238", "H 1.057 3.007 -2.561", "H -1.497 -1.335 0.364", "H 1.690 -0.402 -1.390", "H 2.220 -4.253 -0.402", "H 0.499 1.294 -0.985", "H 1.099 -1.321 1.767", "H -0.766 -1.536 -1.518", "H -2.163 0.593 -1.477", "H 1.711 0.727 2.800", "H -1.798 1.189 3.391", "H -1.603 0.252 4.612", "H 0.223 0.446 3.242", "H 0.144 0.847 1.298", "H -1.554 -0.328 -3.478", "H -0.421 0.296 -2.567"]}, "run_times": ["search by a learned potential (OrbMol-v2) plus a model of solvation (32 atoms): 930 s on 32 vCPUs (Intel Xeon).", "convergence of saddles, with the descents to their ends, by B3LYP-D4 in C-PCM water, in PySCF, 9 runs (32 atoms): 490 to 1,296 s each on 16 vCPUs (AMD EPYC, Intel Xeon).", "relaxation of the lowest candidates by B3LYP-D4 in C-PCM water, in PySCF, 3 runs (32 atoms): 608 to 788 s each on 16 vCPUs (AMD EPYC, Intel Xeon).", "vibrations by B3LYP-D4 in C-PCM water, in PySCF, 5 runs (32 atoms): 791 to 1,278 s each on 32 vCPUs (AMD EPYC, Intel Xeon).", "def2-TZVPD single points in PySCF, in four functionals in SMD water, and in ωB97M-V also in C-PCM and a vacuum, 8 runs (32 atoms): 895 to 1,274 s each on 8 vCPUs (AMD EPYC, Intel Xeon).", "search by a learned potential (OrbMol-v2) plus a model of solvation, 2 runs (12 to 20 atoms): 44 to 636 s each on 16 vCPUs (AMD EPYC, Intel Xeon).", "relaxation of the lowest candidates by B3LYP-D4 in C-PCM water, in PySCF, 4 runs (3 to 12 atoms): 15 to 115 s each on 4 vCPUs (AMD EPYC, Intel Xeon).", "vibrations by B3LYP-D4 in C-PCM water, in PySCF, 4 runs (3 to 12 atoms): 7 to 253 s each on 4 vCPUs (AMD EPYC, Intel Xeon).", "relaxation of the lowest candidates by B3LYP-D4 in C-PCM water, in PySCF (20 atoms): 182 s on 8 vCPUs (AMD EPYC).", "vibrations by B3LYP-D4 in C-PCM water, in PySCF (20 atoms): 343 s on 16 vCPUs (AMD EPYC).", "search by a learned potential (OrbMol-v2) plus a model of solvation, 3 runs (3 to 9 atoms): 10 to 208 s each on 4 vCPUs (AMD EPYC).", "def2-TZVPD single points in PySCF, in four functionals in SMD water, and in ωB97M-V also in C-PCM and a vacuum, 5 runs (3 to 20 atoms): 18 to 464 s each on 4 vCPUs (AMD EPYC, Intel Xeon)."]}